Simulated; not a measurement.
{"material": "amorphous Ga₀.₉La₀.₁O₁.₅ on 4H-SiC", "family": "amorphous insulators on GaN and silicon carbide", "design": {"channel": "4H-SiC", "host": "Ga", "guest": "La", "share": 0.1, "nitrogen": 0}, "what": "one periodic stack of amorphous Ga₀.₉La₀.₁O₁.₅ and 4H-SiC(0001), with two interfaces", "formula": "Ga40La4C120H24O78Si120", "method": "Quenched from the melt with the learned potential PET-MAD, and partly relaxed in r²SCAN with the channel's inner planes held. The barriers use this stack's line-up, HSE06 edges for the channel, and dielectric-dependent PBE0 edges for the vibrating glass. The channel is two mirrored halves, whose backs are capped with hydrogen and face each other across a gap.", "check_against_measurements": {"summary": "Barriers for holes were compared with 18 photoemission values from three groups, mostly of simple oxides on GaN. A change of insulator within one group's values was 0.63 eV off, against 1.03 eV for predicting no change, but among the metal oxides alone it was hardly better than predicting no change. Barriers for electrons failed the same check (1.6 eV off, no better than no change), and oxynitrides, the interface's own dipole and the other properties are unchecked.", "properties": {"barrier for holes": {"bar": "missed, with an error in a change of 0.63 eV, where 0.5 was allowed and predicting no change gives 1.03", "least_change_taken_as_resolved": "0.65 eV"}}, "failed": {"barrier for electrons": "an error in a change of 1.63 eV, against a bar of 0.50 and 1.60 for predicting no change"}}, "known_limit": "Against 12 measured cases on GaN and SiC, ten of this method's conduction edges were within about 0.8 eV, as often high as low. MgO's was about 3 eV too low, and that of an oxide of Al and Ti 1.5 eV too high. So a change in the barrier for electrons between insulators was no better than predicting none.", "caveats": ["By our own rule, a cell is partly crystallised if its cations' strongest Bragg peak is over half a perfect crystal's. Glassy ones have 0.15 to 0.4 of it, and some lie between.", "The hybrid's gaps of these glasses can miss those of real films by about 2 eV either way. Silica's is 9.9 eV against a measured 8.9 (Afanas'ev and Stesmans, 2000), and MgO's barriers on GaN are 2.3 eV for holes and 0.1 for electrons, against a measured 1.2 and 2.8 (Supardan and colleagues, 2019)."], "quench_ps": 13.8, "partly_crystallised": false, "strongest_bragg_peak_of_the_cations": 0.424, "barriers_ev": {"electrons": -0.673, "holes": 2.457}, "r2scan_gap_at_one_k_point_ev": 2.137, "largest_force_left_ev_angstrom": 0.081, "structure_from_learned_potential": {"lattice_angstrom": [[9.228, 5.328, 0.0], [-9.228, 5.328, 0.0], [0.0, 0.0, 44.886]], "sites_fractional": [["Si", 0.0013, 0.5058, 0.6104], ["Si", 0.1671, 0.837, 0.6103], ["Si", 0.9963, 0.0039, 0.6113], ["Si", 0.1662, 0.338, 0.6097], ["Si", 0.3322, 0.6685, 0.6093], ["Si", 0.3348, 0.1737, 0.6111], ["Si", 0.5004, 0.5042, 0.6086], ["Si", 0.6672, 0.8384, 0.6103], ["Si", 0.4958, 0.0016, 0.6121], ["Si", 0.6666, 0.3409, 0.611], ["Si", 0.8349, 0.6714, 0.6091], ["Si", 0.836, 0.1721, 0.6127], ["C", 0.1674, 0.6707, 0.5958], ["C", 0.3329, 0.0048, 0.597], ["C", 0.1652, 0.1697, 0.5973], ["C", 0.3328, 0.5024, 0.5957], ["C", 0.4992, 0.8367, 0.597], ["C", 0.5006, 0.3376, 0.5957], ["C", 0.6677, 0.6713, 0.5959], ["C", 0.8321, 0.0046, 0.5966], ["C", 0.6661, 0.1701, 0.5989], ["C", 0.8344, 0.5039, 0.5963], ["C", 0.001, 0.8388, 0.5968], ["C", 0.0002, 0.338, 0.5968], ["Si", 0.1668, 0.6672, 0.5542], ["Si", 0.3334, 0.0009, 0.5548], ["Si", 0.1662, 0.1668, 0.5548], ["Si", 0.3329, 0.5, 0.554], ["Si", 0.4999, 0.8343, 0.5547], ["Si", 0.5001, 0.3337, 0.5542], ["Si", 0.667, 0.6674, 0.5541], ["Si", 0.8331, 0.001, 0.5547], ["Si", 0.6665, 0.167, 0.5555], ["Si", 0.8334, 0.5003, 0.5544], ["Si", 0.0003, 0.8346, 0.5545], ["Si", 0.9998, 0.3339, 0.5547], ["C", 0.1667, 0.5, 0.5405], ["C", 0.3333, 0.8333, 0.5405], ["C", 0.1667, 1.0, 0.5405], ["C", 0.3333, 0.3333, 0.5405], ["C", 0.5, 0.6667, 0.5405], ["C", 0.5, 0.1667, 0.5405], ["C", 0.6667, 0.5, 0.5405], ["C", 0.8333, 0.8333, 0.5405], ["C", 0.6667, 1.0, 0.5405], ["C", 0.8333, 0.3333, 0.5405], ["C", 0.0, 0.6667, 0.5405], ["C", 0.0, 0.1667, 0.5405], ["Si", 0.1667, 0.5, 0.4983], ["Si", 0.3333, 0.8333, 0.4983], ["Si", 0.1667, 1.0, 0.4983], ["Si", 0.3333, 0.3333, 0.4983], ["Si", 0.5, 0.6667, 0.4983], ["Si", 0.5, 0.1667, 0.4983], ["Si", 0.6667, 0.5, 0.4983], ["Si", 0.8333, 0.8333, 0.4983], ["Si", 0.6667, 1.0, 0.4983], ["Si", 0.8333, 0.3333, 0.4983], ["Si", 0.0, 0.6667, 0.4983], ["Si", 0.0, 0.1667, 0.4983], ["C", 0.1667, 0.6667, 0.4843], ["C", 0.3333, 0.0, 0.4843], ["C", 0.1667, 0.1667, 0.4843], ["C", 0.3333, 0.5, 0.4843], ["C", 0.5, 0.8333, 0.4843], ["C", 0.5, 0.3333, 0.4843], ["C", 0.6667, 0.6667, 0.4843], ["C", 0.8333, 0.0, 0.4843], ["C", 0.6667, 0.1667, 0.4843], ["C", 0.8333, 0.5, 0.4843], ["C", 0.0, 0.8333, 0.4843], ["C", 0.0, 0.3333, 0.4843], ["Si", 0.1667, 0.6667, 0.4422], ["Si", 0.3333, 0.0, 0.4422], ["Si", 0.1667, 0.1667, 0.4422], ["Si", 0.3333, 0.5, 0.4422], ["Si", 0.5, 0.8333, 0.4422], ["Si", 0.5, 0.3333, 0.4422], ["Si", 0.6667, 0.6667, 0.4422], ["Si", 0.8333, 0.0, 0.4422], ["Si", 0.6667, 0.1667, 0.4422], ["Si", 0.8333, 0.5, 0.4422], ["Si", 0.0, 0.8333, 0.4422], ["Si", 0.0, 0.3333, 0.4422], ["C", 1.0, 0.5, 0.4283], ["C", 0.1667, 0.8333, 0.4283], ["C", 0.0, 0.0, 0.4283], ["C", 0.1667, 0.3333, 0.4283], ["C", 0.3333, 0.6667, 0.4283], ["C", 0.3333, 0.1667, 0.4283], ["C", 0.5, 0.5, 0.4283], ["C", 0.6667, 0.8333, 0.4283], ["C", 0.5, 1.0, 0.4283], ["C", 0.6667, 0.3333, 0.4283], ["C", 0.8333, 0.6667, 0.4283], ["C", 0.8333, 0.1667, 0.4283], ["Si", 1.0, 0.5, 0.3862], ["Si", 0.1667, 0.8333, 0.3862], ["Si", 0.0, 0.0, 0.3862], ["Si", 0.1667, 0.3333, 0.3862], ["Si", 0.3333, 0.6667, 0.3862], ["Si", 0.3333, 0.1667, 0.3862], ["Si", 0.5, 0.5, 0.3862], ["Si", 0.6667, 0.8333, 0.3862], ["Si", 0.5, 1.0, 0.3862], ["Si", 0.6667, 0.3333, 0.3862], ["Si", 0.8333, 0.6667, 0.3862], ["Si", 0.8333, 0.1667, 0.3862], ["C", 0.1667, 0.6667, 0.3721], ["C", 0.3333, 0.0, 0.3721], ["C", 0.1667, 0.1667, 0.3721], ["C", 0.3333, 0.5, 0.3721], ["C", 0.5, 0.8333, 0.3721], ["C", 0.5, 0.3333, 0.3721], ["C", 0.6667, 0.6667, 0.3721], ["C", 0.8333, 0.0, 0.3721], ["C", 0.6667, 0.1667, 0.3721], ["C", 0.8333, 0.5, 0.3721], ["C", 0.0, 0.8333, 0.3721], ["C", 0.0, 0.3333, 0.3721], ["H", 0.1667, 0.6667, 0.3483], ["H", 0.3333, 0.0, 0.3483], ["H", 0.1667, 0.1667, 0.3483], ["H", 0.3333, 0.5, 0.3483], ["H", 0.5, 0.8333, 0.3483], ["H", 0.5, 0.3333, 0.3483], ["H", 0.6667, 0.6667, 0.3483], ["H", 0.8333, 0.0, 0.3483], ["H", 0.6667, 0.1667, 0.3483], ["H", 0.8333, 0.5, 0.3483], ["H", 0.0, 0.8333, 0.3483], ["H", 0.0, 0.3333, 0.3483], ["Si", 0.0032, 0.5016, 0.9992], ["Si", 0.1726, 0.8353, 0.9987], ["Si", 0.9993, 0.9991, 0.9991], ["Si", 0.1702, 0.3364, 0.0], ["Si", 0.3435, 0.6699, 0.9986], ["Si", 0.3337, 0.1709, 0.0004], ["Si", 0.5044, 0.503, 0.0025], ["Si", 0.6687, 0.8343, 0.0019], ["Si", 0.5003, 0.0049, 0.9987], ["Si", 0.6705, 0.3356, 0.0], ["Si", 0.8344, 0.6674, 0.9988], ["Si", 0.8302, 0.1631, 0.9983], ["C", 0.1724, 0.6684, 0.0125], ["C", 0.3342, 0.0032, 0.0132], ["C", 0.1663, 0.1674, 0.0138], ["C", 0.3358, 0.5022, 0.0146], ["C", 0.5024, 0.8387, 0.0137], ["C", 0.5022, 0.3341, 0.0143], ["C", 0.6699, 0.6688, 0.0152], ["C", 0.835, 0.0017, 0.014], ["C", 0.6676, 0.167, 0.0135], ["C", 0.8369, 0.5019, 0.0137], ["C", 0.0041, 0.8339, 0.0127], ["C", 0.9991, 0.3318, 0.0124], ["Si", 0.1676, 0.667, 0.0554], ["Si", 0.3332, 0.0004, 0.0558], ["Si", 0.1664, 0.1666, 0.0559], ["Si", 0.3335, 0.5007, 0.0563], ["Si", 0.5, 0.8344, 0.0559], ["Si", 0.5003, 0.3332, 0.0563], ["Si", 0.6675, 0.667, 0.0566], ["Si", 0.8338, 0.0008, 0.056], ["Si", 0.667, 0.1664, 0.0558], ["Si", 0.8341, 0.5005, 0.0557], ["Si", 0.0009, 0.8333, 0.0554], ["Si", 0.9993, 0.3327, 0.0554], ["C", 0.1667, 0.5, 0.07], ["C", 0.3333, 0.8333, 0.07], ["C", 0.1667, 1.0, 0.07], ["C", 0.3333, 0.3333, 0.07], ["C", 0.5, 0.6667, 0.07], ["C", 0.5, 0.1667, 0.07], ["C", 0.6667, 0.5, 0.07], ["C", 0.8333, 0.8333, 0.07], ["C", 0.6667, 1.0, 0.07], ["C", 0.8333, 0.3333, 0.07], ["C", 0.0, 0.6667, 0.07], ["C", 0.0, 0.1667, 0.07], ["Si", 0.1667, 0.5, 0.1122], ["Si", 0.3333, 0.8333, 0.1122], ["Si", 0.1667, 1.0, 0.1122], ["Si", 0.3333, 0.3333, 0.1122], ["Si", 0.5, 0.6667, 0.1122], ["Si", 0.5, 0.1667, 0.1122], ["Si", 0.6667, 0.5, 0.1122], ["Si", 0.8333, 0.8333, 0.1122], ["Si", 0.6667, 1.0, 0.1122], ["Si", 0.8333, 0.3333, 0.1122], ["Si", 0.0, 0.6667, 0.1122], ["Si", 0.0, 0.1667, 0.1122], ["C", 0.1667, 0.6667, 0.1262], ["C", 0.3333, 0.0, 0.1262], ["C", 0.1667, 0.1667, 0.1262], ["C", 0.3333, 0.5, 0.1262], ["C", 0.5, 0.8333, 0.1262], ["C", 0.5, 0.3333, 0.1262], ["C", 0.6667, 0.6667, 0.1262], ["C", 0.8333, 0.0, 0.1262], ["C", 0.6667, 0.1667, 0.1262], ["C", 0.8333, 0.5, 0.1262], ["C", 0.0, 0.8333, 0.1262], ["C", 0.0, 0.3333, 0.1262], ["Si", 0.1667, 0.6667, 0.1683], ["Si", 0.3333, 0.0, 0.1683], ["Si", 0.1667, 0.1667, 0.1683], ["Si", 0.3333, 0.5, 0.1683], ["Si", 0.5, 0.8333, 0.1683], ["Si", 0.5, 0.3333, 0.1683], ["Si", 0.6667, 0.6667, 0.1683], ["Si", 0.8333, 0.0, 0.1683], ["Si", 0.6667, 0.1667, 0.1683], ["Si", 0.8333, 0.5, 0.1683], ["Si", 0.0, 0.8333, 0.1683], ["Si", 0.0, 0.3333, 0.1683], ["C", 1.0, 0.5, 0.1822], ["C", 0.1667, 0.8333, 0.1822], ["C", 0.0, 0.0, 0.1822], ["C", 0.1667, 0.3333, 0.1822], ["C", 0.3333, 0.6667, 0.1822], ["C", 0.3333, 0.1667, 0.1822], ["C", 0.5, 0.5, 0.1822], ["C", 0.6667, 0.8333, 0.1822], ["C", 0.5, 1.0, 0.1822], ["C", 0.6667, 0.3333, 0.1822], ["C", 0.8333, 0.6667, 0.1822], ["C", 0.8333, 0.1667, 0.1822], ["Si", 1.0, 0.5, 0.2244], ["Si", 0.1667, 0.8333, 0.2244], ["Si", 0.0, 0.0, 0.2244], ["Si", 0.1667, 0.3333, 0.2244], ["Si", 0.3333, 0.6667, 0.2244], ["Si", 0.3333, 0.1667, 0.2244], ["Si", 0.5, 0.5, 0.2244], ["Si", 0.6667, 0.8333, 0.2244], ["Si", 0.5, 1.0, 0.2244], ["Si", 0.6667, 0.3333, 0.2244], ["Si", 0.8333, 0.6667, 0.2244], ["Si", 0.8333, 0.1667, 0.2244], ["C", 0.1667, 0.6667, 0.2384], ["C", 0.3333, 0.0, 0.2384], ["C", 0.1667, 0.1667, 0.2384], ["C", 0.3333, 0.5, 0.2384], ["C", 0.5, 0.8333, 0.2384], ["C", 0.5, 0.3333, 0.2384], ["C", 0.6667, 0.6667, 0.2384], ["C", 0.8333, 0.0, 0.2384], ["C", 0.6667, 0.1667, 0.2384], ["C", 0.8333, 0.5, 0.2384], ["C", 0.0, 0.8333, 0.2384], ["C", 0.0, 0.3333, 0.2384], ["H", 0.1667, 0.6667, 0.2623], ["H", 0.3333, 0.0, 0.2623], ["H", 0.1667, 0.1667, 0.2623], ["H", 0.3333, 0.5, 0.2623], ["H", 0.5, 0.8333, 0.2623], ["H", 0.5, 0.3333, 0.2623], ["H", 0.6667, 0.6667, 0.2623], ["H", 0.8333, 0.0, 0.2623], ["H", 0.6667, 0.1667, 0.2623], ["H", 0.8333, 0.5, 0.2623], ["H", 0.0, 0.8333, 0.2623], ["H", 0.0, 0.3333, 0.2623], ["O", 0.8219, 0.5361, 0.6949], ["O", 0.9871, 0.9949, 0.9632], ["O", 0.4991, 0.5095, 0.6453], ["O", 0.4528, 0.8133, 0.6949], ["Ga", 0.6907, 0.5289, 0.8453], ["O", 0.984, 0.2398, 0.7512], ["Ga", 0.8926, 0.5182, 0.7908], ["Ga", 0.9984, 0.1851, 0.6738], ["O", 0.787, 0.325, 0.9111], ["O", 0.2164, 0.5829, 0.9148], ["O", 0.2024, 0.7434, 0.8635], ["O", 0.6649, 0.8339, 0.6468], ["O", 0.0388, 0.4032, 0.8706], ["O", 0.1161, 0.1996, 0.7995], ["Ga", 0.4919, 0.6722, 0.8336], ["O", 0.2272, 0.1982, 0.858], ["Ga", 0.8354, 0.8565, 0.6752], ["Ga", 0.0313, 0.4292, 0.7353], ["O", 0.6672, 0.1207, 0.7278], ["O", 0.6134, 0.4705, 0.7474], ["O", 0.4409, 0.0648, 0.8485], ["O", 0.3409, 0.3673, 0.755], ["O", 0.999, 0.6647, 0.9141], ["Ga", 0.3332, 0.0366, 0.938], ["Ga", 0.372, 0.871, 0.8435], ["O", 0.4683, 0.5103, 0.9141], ["O", 0.676, 0.6934, 0.8495], ["Ga", 0.8309, 0.9485, 0.9391], ["Ga", 0.164, 0.5189, 0.6719], ["Ga", 0.0265, 0.8792, 0.7797], ["O", 0.6324, 0.1313, 0.7936], ["O", 0.5472, 0.6207, 0.7973], ["O", 0.8699, 0.879, 0.8014], ["Ga", 0.9966, 0.6772, 0.6732], ["O", 0.3452, 0.193, 0.6469], ["O", 0.6741, 0.3323, 0.9639], ["Ga", 0.3135, 0.8538, 0.6755], ["O", 0.3425, 0.5233, 0.856], ["O", 0.1662, 0.1892, 0.6936], ["Ga", 0.8038, 0.5748, 0.7339], ["Ga", 0.6924, 0.764, 0.7699], ["O", 0.8121, 0.148, 0.9607], ["O", 0.6805, 0.8117, 0.9123], ["O", 0.1992, 0.9725, 0.9064], ["O", 0.1998, 0.8417, 0.9613], ["O", 0.4316, 0.267, 0.8061], ["O", 0.3311, 0.6608, 0.6463], ["Ga", 0.5138, 0.4355, 0.7835], ["O", 0.0511, 0.7063, 0.7846], ["O", 0.3671, 0.6773, 0.9623], ["O", 0.6691, 0.8296, 0.9653], ["O", 0.7067, 0.4708, 0.8059], ["Ga", 0.5196, 0.675, 0.9397], ["O", 0.9903, 0.8373, 0.6927], ["Ga", 0.2143, 0.5756, 0.8743], ["O", 0.1037, 0.0276, 0.747], ["Ga", 0.1374, 0.6659, 0.9394], ["Ga", 0.8514, 0.8627, 0.8424], ["O", 0.0058, 0.9, 0.866], ["O", 0.6645, 0.3599, 0.6472], ["O", 0.5431, 0.3836, 0.8668], ["Ga", 0.6572, 0.175, 0.9387], ["O", 0.9429, 0.0727, 0.9079], ["O", 0.1635, 0.8273, 0.6467], ["O", 0.865, 0.0239, 0.6981], ["Ga", 0.1467, 0.0104, 0.7062], ["O", 0.4929, 0.1886, 0.9166], ["La", 0.7381, 0.512, 0.9236], ["O", 0.5291, 0.6763, 0.741], ["O", 0.9454, 0.4123, 0.8137], ["O", 0.2324, 0.2744, 0.909], ["O", 0.5057, 0.5045, 0.9659], ["O", 0.4979, 0.3757, 0.6941], ["O", 0.6668, 0.6834, 0.6893], ["O", 0.8235, 0.6613, 0.9632], ["O", 0.3299, 0.1802, 0.963], ["O", 0.8371, 0.6729, 0.6459], ["Ga", 0.5054, 0.6934, 0.6719], ["O", 0.1836, 0.3442, 0.9636], ["Ga", 0.5616, 0.2117, 0.82], ["La", 0.8799, 0.1605, 0.8096], ["O", 0.477, 0.9929, 0.6486], ["Ga", 0.3828, 0.7136, 0.7304], ["Ga", 0.5759, 0.1741, 0.8816], ["O", 0.8038, 0.0045, 0.8509], ["Ga", 0.1138, 0.0818, 0.8912], ["O", 0.1704, 0.3472, 0.6473], ["Ga", 0.5682, 0.0131, 0.7615], ["Ga", 0.0771, 0.7923, 0.884], ["Ga", 0.6665, 0.5209, 0.6699], ["Ga", 0.8944, 0.4224, 0.8543], ["O", 0.351, 0.7468, 0.8121], ["O", 0.9797, 0.0062, 0.6477], ["O", 0.0348, 0.3674, 0.6969], ["Ga", 0.8191, 0.0826, 0.7318], ["O", 0.3855, 0.8618, 0.755], ["O", 0.5082, 0.8232, 0.858], ["La", 0.0103, 0.3202, 0.9228], ["O", 0.0142, 0.5053, 0.9626], ["O", 0.3508, 0.5182, 0.6931], ["O", 0.1883, 0.97, 0.8045], ["Ga", 0.233, 0.7258, 0.7808], ["Ga", 0.3446, 0.3563, 0.9431], ["Ga", 0.6712, 0.9295, 0.8825], ["O", 0.8879, 0.4673, 0.7504], ["O", 0.8473, 0.7435, 0.7542], ["Ga", 0.4686, 0.4884, 0.7247], ["O", 0.7086, 0.26, 0.8495], ["O", 0.1583, 0.6752, 0.6923], ["Ga", 0.1547, 0.2156, 0.7592], ["O", 0.8689, 0.5778, 0.8611], ["O", 0.7187, 0.9561, 0.7643], ["O", 0.206, 0.5832, 0.7506], ["O", 0.0123, 0.5216, 0.6467], ["O", 0.494, 0.0244, 0.9617], ["Ga", 0.3711, 0.3818, 0.8779], ["La", 0.5595, 0.1798, 0.6864], ["Ga", 0.2344, 0.1434, 0.82], ["O", 0.6207, 0.0462, 0.9023], ["O", 0.3167, 0.0048, 0.6988], ["O", 0.8523, 0.183, 0.6487], ["Ga", 0.3276, 0.3306, 0.671]]}, "structure_after_r2scan": {"lattice_angstrom": [[9.228, 5.328, 0.0], [-9.228, 5.328, 0.0], [0.0, 0.0, 44.886]], "sites_fractional": [["Si", 0.9998, 0.5009, 0.6103], ["Si", 0.1663, 0.8319, 0.6107], ["Si", 0.9953, 0.9988, 0.6112], ["Si", 0.1654, 0.3331, 0.6098], ["Si", 0.3308, 0.6637, 0.6096], ["Si", 0.3334, 0.1685, 0.6111], ["Si", 0.4989, 0.4996, 0.6088], ["Si", 0.6659, 0.8333, 0.6105], ["Si", 0.4949, 0.9965, 0.6122], ["Si", 0.6648, 0.3355, 0.6111], ["Si", 0.8333, 0.6663, 0.6092], ["Si", 0.8347, 0.1669, 0.6128], ["C", 0.1664, 0.6663, 0.596], ["C", 0.3318, 0.0002, 0.5973], ["C", 0.1643, 0.1655, 0.5973], ["C", 0.3318, 0.4985, 0.596], ["C", 0.4981, 0.8322, 0.5972], ["C", 0.4992, 0.3335, 0.5959], ["C", 0.6665, 0.6668, 0.5962], ["C", 0.831, 0.0001, 0.5967], ["C", 0.6651, 0.1658, 0.5991], ["C", 0.8328, 0.4994, 0.5965], ["C", 0.0001, 0.8341, 0.5971], ["C", 0.9992, 0.3336, 0.597], ["Si", 0.1667, 0.6666, 0.5543], ["Si", 0.3331, 0.0001, 0.5549], ["Si", 0.166, 0.1662, 0.5548], ["Si", 0.3327, 0.4995, 0.5541], ["Si", 0.4997, 0.8334, 0.5548], ["Si", 0.4999, 0.3332, 0.5543], ["Si", 0.6668, 0.6667, 0.5542], ["Si", 0.8327, 0.0001, 0.5548], ["Si", 0.6663, 0.1662, 0.5556], ["Si", 0.8332, 0.4996, 0.5544], ["Si", 0.0002, 0.8338, 0.5547], ["Si", 0.9997, 0.3331, 0.5547], ["C", 0.1667, 0.5, 0.5405], ["C", 0.3333, 0.8333, 0.5405], ["C", 0.1667, 1.0, 0.5405], ["C", 0.3333, 0.3333, 0.5405], ["C", 0.5, 0.6667, 0.5405], ["C", 0.5, 0.1667, 0.5405], ["C", 0.6667, 0.5, 0.5405], ["C", 0.8333, 0.8333, 0.5405], ["C", 0.6667, 1.0, 0.5405], ["C", 0.8333, 0.3333, 0.5405], ["C", 0.0, 0.6667, 0.5405], ["C", 0.0, 0.1667, 0.5405], ["Si", 0.1667, 0.5, 0.4983], ["Si", 0.3333, 0.8333, 0.4983], ["Si", 0.1667, 1.0, 0.4983], ["Si", 0.3333, 0.3333, 0.4983], ["Si", 0.5, 0.6667, 0.4983], ["Si", 0.5, 0.1667, 0.4983], ["Si", 0.6667, 0.5, 0.4983], ["Si", 0.8333, 0.8333, 0.4983], ["Si", 0.6667, 1.0, 0.4983], ["Si", 0.8333, 0.3333, 0.4983], ["Si", 0.0, 0.6667, 0.4983], ["Si", 0.0, 0.1667, 0.4983], ["C", 0.1667, 0.6667, 0.4843], ["C", 0.3333, 0.0, 0.4843], ["C", 0.1667, 0.1667, 0.4843], ["C", 0.3333, 0.5, 0.4843], ["C", 0.5, 0.8333, 0.4843], ["C", 0.5, 0.3333, 0.4843], ["C", 0.6667, 0.6667, 0.4843], ["C", 0.8333, 0.0, 0.4843], ["C", 0.6667, 0.1667, 0.4843], ["C", 0.8333, 0.5, 0.4843], ["C", 0.0, 0.8333, 0.4843], ["C", 0.0, 0.3333, 0.4843], ["Si", 0.1667, 0.6667, 0.4422], ["Si", 0.3333, 0.0, 0.4422], ["Si", 0.1667, 0.1667, 0.4422], ["Si", 0.3333, 0.5, 0.4422], ["Si", 0.5, 0.8333, 0.4422], ["Si", 0.5, 0.3333, 0.4422], ["Si", 0.6667, 0.6667, 0.4422], ["Si", 0.8333, 0.0, 0.4422], ["Si", 0.6667, 0.1667, 0.4422], ["Si", 0.8333, 0.5, 0.4422], ["Si", 0.0, 0.8333, 0.4422], ["Si", 0.0, 0.3333, 0.4422], ["C", 1.0, 0.5, 0.4283], ["C", 0.1667, 0.8333, 0.4283], ["C", 0.0, 0.0, 0.4283], ["C", 0.1667, 0.3333, 0.4283], ["C", 0.3333, 0.6667, 0.4283], ["C", 0.3333, 0.1667, 0.4283], ["C", 0.5, 0.5, 0.4283], ["C", 0.6667, 0.8333, 0.4283], ["C", 0.5, 1.0, 0.4283], ["C", 0.6667, 0.3333, 0.4283], ["C", 0.8333, 0.6667, 0.4283], ["C", 0.8333, 0.1667, 0.4283], ["Si", 1.0, 0.5, 0.3862], ["Si", 0.1667, 0.8333, 0.3862], ["Si", 0.0, 0.0, 0.3862], ["Si", 0.1667, 0.3333, 0.3862], ["Si", 0.3333, 0.6667, 0.3862], ["Si", 0.3333, 0.1667, 0.3862], ["Si", 0.5, 0.5, 0.3862], ["Si", 0.6667, 0.8333, 0.3862], ["Si", 0.5, 1.0, 0.3862], ["Si", 0.6667, 0.3333, 0.3862], ["Si", 0.8333, 0.6667, 0.3862], ["Si", 0.8333, 0.1667, 0.3862], ["C", 0.1667, 0.6667, 0.3721], ["C", 0.3333, 0.0, 0.3721], ["C", 0.1667, 0.1667, 0.3721], ["C", 0.3333, 0.5, 0.3721], ["C", 0.5, 0.8333, 0.3721], ["C", 0.5, 0.3333, 0.3721], ["C", 0.6667, 0.6667, 0.3721], ["C", 0.8333, 0.0, 0.3721], ["C", 0.6667, 0.1667, 0.3721], ["C", 0.8333, 0.5, 0.3721], ["C", 0.0, 0.8333, 0.3721], ["C", 0.0, 0.3333, 0.3721], ["H", 0.1667, 0.6667, 0.3483], ["H", 0.3333, 0.0, 0.3483], ["H", 0.1667, 0.1667, 0.3483], ["H", 0.3333, 0.5, 0.3483], ["H", 0.5, 0.8333, 0.3483], ["H", 0.5, 0.3333, 0.3483], ["H", 0.6667, 0.6667, 0.3483], ["H", 0.8333, 0.0, 0.3483], ["H", 0.6667, 0.1667, 0.3483], ["H", 0.8333, 0.5, 0.3483], ["H", 0.0, 0.8333, 0.3483], ["H", 0.0, 0.3333, 0.3483], ["Si", 0.0017, 0.4974, 0.9994], ["Si", 0.172, 0.8319, 0.9988], ["Si", 0.9997, 0.9999, 0.9997], ["Si", 0.1693, 0.3333, 0.0005], ["Si", 0.3389, 0.6672, 0.9994], ["Si", 0.3329, 0.1663, 0.0006], ["Si", 0.5014, 0.5007, 0.0024], ["Si", 0.6657, 0.8324, 0.001], ["Si", 0.5001, 0.0018, 0.0001], ["Si", 0.6679, 0.3334, 0.9995], ["Si", 0.8342, 0.6709, 0.998], ["Si", 0.8296, 0.1633, 0.9997], ["C", 0.1693, 0.6651, 0.0131], ["C", 0.3332, 1.0, 0.0137], ["C", 0.167, 0.166, 0.0141], ["C", 0.3342, 0.5007, 0.0148], ["C", 0.5004, 0.8351, 0.0138], ["C", 0.5006, 0.3323, 0.014], ["C", 0.6687, 0.6673, 0.0146], ["C", 0.8328, 0.9992, 0.0141], ["C", 0.6664, 0.1669, 0.0142], ["C", 0.8351, 0.5025, 0.0123], ["C", 0.0037, 0.8332, 0.0125], ["C", 0.9994, 0.3303, 0.0133], ["Si", 0.1672, 0.6664, 0.0556], ["Si", 0.3329, 0.9999, 0.056], ["Si", 0.1664, 0.1662, 0.0561], ["Si", 0.333, 0.5003, 0.0564], ["Si", 0.4999, 0.8337, 0.056], ["Si", 0.5001, 0.3328, 0.0562], ["Si", 0.6675, 0.6669, 0.0563], ["Si", 0.8331, 0.9999, 0.056], ["Si", 0.6666, 0.1665, 0.056], ["Si", 0.8336, 0.5009, 0.0553], ["Si", 0.0007, 0.8329, 0.0553], ["Si", 0.9997, 0.3324, 0.0557], ["C", 0.1667, 0.5, 0.07], ["C", 0.3333, 0.8333, 0.07], ["C", 0.1667, 1.0, 0.07], ["C", 0.3333, 0.3333, 0.07], ["C", 0.5, 0.6667, 0.07], ["C", 0.5, 0.1667, 0.07], ["C", 0.6667, 0.5, 0.07], ["C", 0.8333, 0.8333, 0.07], ["C", 0.6667, 1.0, 0.07], ["C", 0.8333, 0.3333, 0.07], ["C", 0.0, 0.6667, 0.07], ["C", 0.0, 0.1667, 0.07], ["Si", 0.1667, 0.5, 0.1122], ["Si", 0.3333, 0.8333, 0.1122], ["Si", 0.1667, 1.0, 0.1122], ["Si", 0.3333, 0.3333, 0.1122], ["Si", 0.5, 0.6667, 0.1122], ["Si", 0.5, 0.1667, 0.1122], ["Si", 0.6667, 0.5, 0.1122], ["Si", 0.8333, 0.8333, 0.1122], ["Si", 0.6667, 1.0, 0.1122], ["Si", 0.8333, 0.3333, 0.1122], ["Si", 0.0, 0.6667, 0.1122], ["Si", 0.0, 0.1667, 0.1122], ["C", 0.1667, 0.6667, 0.1262], ["C", 0.3333, 0.0, 0.1262], ["C", 0.1667, 0.1667, 0.1262], ["C", 0.3333, 0.5, 0.1262], ["C", 0.5, 0.8333, 0.1262], ["C", 0.5, 0.3333, 0.1262], ["C", 0.6667, 0.6667, 0.1262], ["C", 0.8333, 0.0, 0.1262], ["C", 0.6667, 0.1667, 0.1262], ["C", 0.8333, 0.5, 0.1262], ["C", 0.0, 0.8333, 0.1262], ["C", 0.0, 0.3333, 0.1262], ["Si", 0.1667, 0.6667, 0.1683], ["Si", 0.3333, 0.0, 0.1683], ["Si", 0.1667, 0.1667, 0.1683], ["Si", 0.3333, 0.5, 0.1683], ["Si", 0.5, 0.8333, 0.1683], ["Si", 0.5, 0.3333, 0.1683], ["Si", 0.6667, 0.6667, 0.1683], ["Si", 0.8333, 0.0, 0.1683], ["Si", 0.6667, 0.1667, 0.1683], ["Si", 0.8333, 0.5, 0.1683], ["Si", 0.0, 0.8333, 0.1683], ["Si", 0.0, 0.3333, 0.1683], ["C", 1.0, 0.5, 0.1822], ["C", 0.1667, 0.8333, 0.1822], ["C", 0.0, 0.0, 0.1822], ["C", 0.1667, 0.3333, 0.1822], ["C", 0.3333, 0.6667, 0.1822], ["C", 0.3333, 0.1667, 0.1822], ["C", 0.5, 0.5, 0.1822], ["C", 0.6667, 0.8333, 0.1822], ["C", 0.5, 1.0, 0.1822], ["C", 0.6667, 0.3333, 0.1822], ["C", 0.8333, 0.6667, 0.1822], ["C", 0.8333, 0.1667, 0.1822], ["Si", 1.0, 0.5, 0.2244], ["Si", 0.1667, 0.8333, 0.2244], ["Si", 0.0, 0.0, 0.2244], ["Si", 0.1667, 0.3333, 0.2244], ["Si", 0.3333, 0.6667, 0.2244], ["Si", 0.3333, 0.1667, 0.2244], ["Si", 0.5, 0.5, 0.2244], ["Si", 0.6667, 0.8333, 0.2244], ["Si", 0.5, 1.0, 0.2244], ["Si", 0.6667, 0.3333, 0.2244], ["Si", 0.8333, 0.6667, 0.2244], ["Si", 0.8333, 0.1667, 0.2244], ["C", 0.1667, 0.6667, 0.2384], ["C", 0.3333, 0.0, 0.2384], ["C", 0.1667, 0.1667, 0.2384], ["C", 0.3333, 0.5, 0.2384], ["C", 0.5, 0.8333, 0.2384], ["C", 0.5, 0.3333, 0.2384], ["C", 0.6667, 0.6667, 0.2384], ["C", 0.8333, 0.0, 0.2384], ["C", 0.6667, 0.1667, 0.2384], ["C", 0.8333, 0.5, 0.2384], ["C", 0.0, 0.8333, 0.2384], ["C", 0.0, 0.3333, 0.2384], ["H", 0.1667, 0.6667, 0.2623], ["H", 0.3333, 0.0, 0.2623], ["H", 0.1667, 0.1667, 0.2623], ["H", 0.3333, 0.5, 0.2623], ["H", 0.5, 0.8333, 0.2623], ["H", 0.5, 0.3333, 0.2623], ["H", 0.6667, 0.6667, 0.2623], ["H", 0.8333, 0.0, 0.2623], ["H", 0.6667, 0.1667, 0.2623], ["H", 0.8333, 0.5, 0.2623], ["H", 0.0, 0.8333, 0.2623], ["H", 0.0, 0.3333, 0.2623], ["O", 0.8195, 0.519, 0.6948], ["O", 0.9895, 0.9991, 0.9637], ["O", 0.4962, 0.5024, 0.6459], ["O", 0.4523, 0.7958, 0.6956], ["Ga", 0.6876, 0.4889, 0.846], ["O", 0.9801, 0.2109, 0.751], ["Ga", 0.8915, 0.4826, 0.7914], ["Ga", 0.993, 0.1672, 0.6734], ["O", 0.7931, 0.3025, 0.9124], ["O", 0.2179, 0.536, 0.9155], ["O", 0.2155, 0.7094, 0.8658], ["O", 0.6636, 0.8239, 0.6472], ["O", 0.0331, 0.3612, 0.872], ["O", 0.1127, 0.1702, 0.7993], ["Ga", 0.501, 0.6383, 0.8354], ["O", 0.2213, 0.1602, 0.8578], ["Ga", 0.8333, 0.8403, 0.6743], ["Ga", 0.0287, 0.4001, 0.7355], ["O", 0.6605, 0.0948, 0.7286], ["O", 0.6109, 0.4401, 0.7478], ["O", 0.4372, 0.021, 0.8501], ["O", 0.339, 0.3363, 0.7559], ["O", 0.0243, 0.6462, 0.9157], ["Ga", 0.333, 0.0148, 0.9394], ["Ga", 0.3842, 0.8309, 0.8445], ["O", 0.4519, 0.4666, 0.9138], ["O", 0.6847, 0.6592, 0.8503], ["Ga", 0.8319, 0.8646, 0.9417], ["Ga", 0.1566, 0.5023, 0.6716], ["Ga", 0.0228, 0.8461, 0.7785], ["O", 0.6227, 0.0891, 0.795], ["O", 0.5509, 0.5874, 0.7983], ["O", 0.8679, 0.8489, 0.8008], ["Ga", 0.9954, 0.664, 0.673], ["O", 0.3419, 0.183, 0.6471], ["O", 0.6693, 0.3283, 0.9632], ["Ga", 0.3141, 0.8362, 0.6754], ["O", 0.343, 0.489, 0.8562], ["O", 0.1636, 0.1734, 0.6942], ["Ga", 0.801, 0.5432, 0.7343], ["Ga", 0.6895, 0.733, 0.7699], ["O", 0.813, 0.1572, 0.9631], ["O", 0.6727, 0.7507, 0.913], ["O", 0.2033, 0.95, 0.9069], ["O", 0.2027, 0.8316, 0.9619], ["O", 0.4297, 0.2307, 0.8064], ["O", 0.3281, 0.6524, 0.6468], ["Ga", 0.5152, 0.4018, 0.7842], ["O", 0.049, 0.6716, 0.7861], ["O", 0.3507, 0.6695, 0.9621], ["O", 0.6595, 0.821, 0.9645], ["O", 0.7076, 0.4375, 0.8065], ["Ga", 0.5083, 0.644, 0.9388], ["O", 0.9887, 0.8225, 0.6923], ["Ga", 0.2105, 0.5318, 0.8752], ["O", 0.1015, 0.0003, 0.7465], ["Ga", 0.1648, 0.6401, 0.9414], ["Ga", 0.8588, 0.8262, 0.8415], ["O", 0.01, 0.858, 0.8657], ["O", 0.6607, 0.3494, 0.6475], ["O", 0.533, 0.3461, 0.8656], ["Ga", 0.6587, 0.1621, 0.9406], ["O", 0.918, 0.9977, 0.9078], ["O", 0.1634, 0.8171, 0.6473], ["O", 0.8614, 0.0052, 0.6977], ["Ga", 0.147, 0.9935, 0.7054], ["O", 0.4953, 0.1498, 0.9162], ["La", 0.7692, 0.5001, 0.9216], ["O", 0.5242, 0.6477, 0.7423], ["O", 0.9384, 0.3732, 0.8147], ["O", 0.212, 0.2315, 0.9092], ["O", 0.4948, 0.4976, 0.9659], ["O", 0.4939, 0.3604, 0.6941], ["O", 0.6651, 0.67, 0.6897], ["O", 0.828, 0.6858, 0.9611], ["O", 0.3305, 0.1665, 0.963], ["O", 0.8342, 0.6645, 0.6463], ["Ga", 0.5041, 0.6782, 0.6716], ["O", 0.1819, 0.3334, 0.964], ["Ga", 0.5535, 0.1699, 0.8216], ["La", 0.8731, 0.1199, 0.8093], ["O", 0.4774, 0.9835, 0.6489], ["Ga", 0.3758, 0.6807, 0.7294], ["Ga", 0.5737, 0.1197, 0.8823], ["O", 0.8193, 0.9729, 0.8512], ["Ga", 0.1041, 0.042, 0.8904], ["O", 0.1691, 0.3384, 0.6478], ["Ga", 0.5613, 0.9797, 0.7616], ["Ga", 0.1003, 0.7719, 0.8852], ["Ga", 0.6643, 0.5086, 0.6701], ["Ga", 0.8882, 0.3787, 0.8555], ["O", 0.3522, 0.7109, 0.8125], ["O", 0.9794, 0.9975, 0.6478], ["O", 0.0282, 0.3477, 0.6965], ["Ga", 0.8123, 0.0558, 0.7318], ["O", 0.3798, 0.8275, 0.7555], ["O", 0.5288, 0.7964, 0.8587], ["La", 0.9988, 0.2694, 0.9242], ["O", 0.0129, 0.4944, 0.9631], ["O", 0.3466, 0.5044, 0.6948], ["O", 0.1804, 0.9375, 0.8038], ["Ga", 0.2323, 0.6926, 0.7816], ["Ga", 0.333, 0.3293, 0.9426], ["Ga", 0.7021, 0.9019, 0.8857], ["O", 0.8836, 0.4351, 0.7507], ["O", 0.8456, 0.7118, 0.7544], ["Ga", 0.4641, 0.4621, 0.726], ["O", 0.7027, 0.217, 0.8506], ["O", 0.1559, 0.6594, 0.6928], ["Ga", 0.1506, 0.187, 0.7589], ["O", 0.857, 0.5279, 0.8649], ["O", 0.7154, 0.9263, 0.7641], ["O", 0.2019, 0.5508, 0.751], ["O", 0.0084, 0.5116, 0.6469], ["O", 0.496, 0.015, 0.9632], ["Ga", 0.3633, 0.3422, 0.8779], ["La", 0.5595, 0.1649, 0.6866], ["Ga", 0.2301, 0.112, 0.8192], ["O", 0.6409, 0.0157, 0.9039], ["O", 0.3182, 0.9891, 0.6989], ["O", 0.8497, 0.1728, 0.6489], ["Ga", 0.3228, 0.3168, 0.6711]]}, "definitions": "The barrier for holes is the channel's valence edge less the insulator's, and that for electrons is the insulator's conduction edge less the channel's. By our own rule, the glass's valence edge passes over one filled level for every 20 anions, which in oxides usually puts it 0.2 to 0.7 eV under the highest, and with nitrogen can put it further. Its conduction edge passes over up to as many empty levels that are spread over fewer than ten atoms.", "run_times": ["r²SCAN and HSE06 on the channel's crystal (8 atoms): 8 s on 16 vCPUs (Intel Xeon).", "melt, quench and vibrations of the glass with PET-MAD, 6 runs (120 atoms): 1,755 to 3,401 s each on 4 vCPUs (AMD EPYC, Intel Xeon).", "r²SCAN relaxation of the glass in the DFT code, 6 runs (120 atoms): 153 to 1,069 s each on 16 vCPUs (AMD EPYC, Intel Xeon).", "levels of the glass in the DFT code, once with HSE06 and twice with dielectric-dependent PBE0, 6 runs (120 atoms): 466 to 1,657 s each on 16 vCPUs (AMD EPYC, Intel Xeon).", "melt and quench of the insulator on the channel with PET-MAD, 10 runs (290 atoms): 1,065 to 2,016 s each on 16 vCPUs (AMD EPYC).", "r²SCAN relaxation of the stack in the DFT code, 10 runs (386 atoms): 234 to 537 s each on 16 vCPUs (Intel Xeon)."]}